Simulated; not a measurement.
{"material": "amorphous Sb₄₃S₅₇", "family": "infrared chalcogenide glasses", "design": {"base": "S", "second": "Sb", "second_percent": 43, "third": null, "third_percent": 0, "fourth": null, "fourth_percent": 0}, "nominal_atomic_percent": {"S": 57.0, "Sb": 43.0}, "method": "One cell of this glass, which learned potentials quenched from the melt and DFT then relaxed. One cell's values scatter about the glass's. The melts were cooled under a load, which was chosen to bring six trial glasses near their measured densities. So fast a quench leaves more disorder than a real glass has, and the composition may really crystallise or unmix. VASP then calculated the cells in r²SCAN+rVV10 at one k-point, without spin. A cell counts as relaxed if no force is over 0.15 eV/Å. A learned potential proposes how the ions follow a strain or a field, and directions in which it slides are pinned. That can leave one cell's modulus a fifth too high. The moduli are Voigt's averages, an upper bound. Neighbours are counted within 0.4 Å of the sum of their covalent radii but not across four-membered rings, and their means are over the atoms. The mean bond length averages each kind of bond's median. The formation energy is from the elements' crystals and molecules, whose runs had their own cutoff and k-meshes, with no correction. The electrons' responses are plain r²SCAN's. The spectrum is of independent electrons on a finer mesh, with the empty bands raised by HSE06's shift. Tauc's line is fitted where α is 100,000 to 400,000 per cm. The index is at 1550 nm, from that spectrum alone. The index leaves out the defects' absorption, below the Tauc gap or under 0.25 eV in r²SCAN. A nearly gapless cell's index can be a fifth from the others'.", "check_against_measurements": {"summary": "Against measurements on chalcogenide films and glasses, this method's mean error, and its root-mean-square error in a change, were: density 3% low and 4% (32 cases, and 1 with no value); Young's modulus 14% low and 20% (32 cases); index 7% high and 11% (18 cases); dielectric constant κ 4% high and 24% (8 cases, and 2 with no value); Tauc gap 22% low and 29% (27 cases). Over amorphous materials of all sorts, they were 1% high and 2% for 50 bond lengths, and 1% high and 13% for 53 coordination numbers. Between like materials the Tauc gap did no better than predicting no change. There were too few cases to judge dielectric constant κ. No formation energy or thermal conductivity was compared.", "properties": {"density": {"bar": "met", "least_change_taken_as_resolved": "10%"}, "Young's modulus": {"bar": "missed, with an error in a change of 20%, against a bar of 13% and 44% for predicting no change", "least_change_taken_as_resolved": "22%"}, "refractive index": {"bar": "missed, with an error in a change of 11%, against a bar of 3.5% and 22% for predicting no change", "least_change_taken_as_resolved": "13%"}, "mean bond length": {"bar": "missed, with an error in a change of 2.7% among films, against a bar of 2% and 22% for predicting no change", "least_change_taken_as_resolved": "4%"}, "mean coordination number": {"bar": "missed, with an error in a change of 13% (15% among films), against a bar of 10% and 69% for predicting no change", "least_change_taken_as_resolved": "17%"}}, "failed": {"Tauc gap, between like materials": "an error in a change of 29%, against a bar of 9% and 24% for predicting no change"}}, "atoms_in_the_cell": {"S": 58, "Sb": 44}, "density_g_per_cm3": 4.144, "youngs_modulus_gpa": 20.878, "mean_coordination": 2.549, "mean_bond_length_angstrom": 2.522, "formation_energy_ev_per_atom": -0.192, "static_dielectric_constant": 15.567, "refractive_index": 2.917, "tauc_gap_ev": 1.522, "bulk_modulus_gpa": 14.328, "shear_modulus_gpa": 8.304, "electronic_dielectric_constant": 8.7, "hse06_gap_between_levels_at_gamma_ev": 1.254, "failures": [], "structure_from_the_learned_potential": {"cubic_cell_side_angstrom": 14.155, "positions_angstrom": {"S": [[1.984, 12.541, 1.635], [1.782, 4.209, 3.879], [10.087, 1.507, 4.549], [8.574, 5.546, 8.704], [14.132, 6.001, 1.442], [7.802, 9.01, 14.015], [11.317, 8.298, 0.629], [1.629, 10.121, 10.802], [10.31, 12.407, 12.295], [11.086, 12.683, 6.594], [0.831, 9.679, 7.33], [2.314, 12.728, 8.234], [10.206, 7.286, 4.574], [12.331, 1.337, 0.123], [8.06, 8.317, 6.801], [10.155, 10.255, 9.221], [10.666, 6.838, 11.479], [2.539, 6.168, 13.029], [6.528, 7.162, 3.4], [7.712, 12.039, 7.389], [4.545, 9.524, 5.623], [6.887, 12.599, 13.211], [0.434, 6.51, 10.003], [11.895, 1.201, 10.79], [13.891, 3.893, 12.608], [3.675, 0.469, 13.604], [8.954, 1.946, 13.415], [8.755, 1.997, 8.055], [14.041, 4.894, 6.882], [4.013, 9.324, 2.0], [7.343, 0.739, 2.463], [13.22, 12.06, 9.641], [5.387, 6.155, 7.103], [1.288, 7.753, 4.198], [6.31, 2.679, 5.24], [0.632, 9.615, 1.292], [13.194, 2.169, 4.592], [13.086, 10.784, 4.277], [5.361, 0.62, 8.03], [8.614, 4.259, 3.148], [1.481, 13.81, 4.961], [10.671, 4.417, 5.926], [2.762, 3.132, 11.08], [13.121, 9.609, 12.342], [4.896, 12.148, 10.333], [11.705, 3.967, 9.338], [3.799, 1.516, 2.731], [3.248, 3.611, 7.804], [0.948, 0.659, 11.803], [13.871, 0.757, 7.942], [11.18, 4.579, 0.929], [9.018, 12.206, 3.475], [5.331, 9.187, 11.648], [5.111, 4.012, 13.703], [6.979, 5.996, 11.824], [12.089, 12.037, 1.067], [6.088, 1.603, 11.06], [5.187, 13.139, 4.836]], "Sb": [[8.842, 5.216, 0.891], [0.94, 1.815, 6.16], [6.434, 3.067, 2.841], [9.143, 9.746, 4.625], [5.737, 8.519, 7.579], [4.24, 1.253, 5.226], [9.104, 8.023, 1.807], [0.12, 6.357, 12.529], [11.215, 3.208, 12.999], [13.303, 8.127, 2.523], [2.868, 5.87, 6.865], [8.488, 7.305, 10.411], [7.743, 10.867, 9.607], [5.923, 7.574, 13.419], [8.071, 6.228, 5.24], [9.64, 12.233, 0.688], [2.029, 10.145, 3.241], [0.107, 12.373, 7.264], [10.916, 2.086, 6.785], [11.792, 5.744, 7.647], [8.197, 14.15, 4.775], [5.936, 9.561, 3.574], [4.094, 0.415, 10.181], [5.275, 12.422, 7.214], [12.897, 13.821, 12.451], [2.674, 3.73, 13.493], [9.825, 0.938, 1.287], [9.303, 3.503, 9.884], [2.194, 6.193, 2.485], [0.603, 0.222, 2.707], [10.874, 12.603, 9.074], [13.628, 9.394, 9.897], [2.773, 10.303, 8.642], [10.75, 9.144, 12.503], [4.791, 11.396, 12.654], [2.827, 6.971, 9.534], [5.887, 1.639, 13.506], [11.529, 10.287, 6.183], [4.379, 4.507, 9.822], [4.249, 13.529, 1.617], [8.279, 13.309, 11.245], [13.54, 4.621, 4.452], [14.14, 2.404, 10.412], [12.27, 12.934, 3.321]]}}, "structure_relaxed_by_dft": {"cubic_cell_side_angstrom": 14.247, "positions_angstrom": {"S": [[2.001, 12.674, 1.605], [1.77, 4.302, 3.936], [10.139, 1.519, 4.592], [8.596, 5.507, 8.773], [14.178, 6.129, 1.456], [7.8, 8.978, 13.966], [11.286, 8.361, 0.58], [1.56, 10.134, 10.951], [10.403, 12.464, 12.475], [11.192, 12.682, 6.657], [0.915, 9.772, 7.449], [2.272, 12.818, 8.462], [10.25, 7.332, 4.372], [12.382, 1.329, 0.142], [8.21, 8.299, 6.902], [10.186, 10.332, 9.254], [10.581, 6.744, 11.606], [2.517, 6.208, 13.062], [6.551, 7.275, 3.492], [7.758, 12.143, 7.481], [5.0, 9.766, 5.729], [6.942, 12.604, 13.383], [0.452, 6.509, 10.036], [12.015, 1.161, 10.869], [13.95, 3.903, 12.676], [3.759, 0.532, 13.758], [9.049, 1.839, 13.464], [8.851, 1.986, 8.117], [14.117, 4.859, 6.917], [4.169, 9.497, 1.842], [7.338, 0.796, 2.477], [13.274, 12.113, 9.723], [5.358, 6.182, 7.182], [1.241, 7.869, 4.176], [6.316, 2.698, 5.324], [0.637, 9.733, 1.243], [13.252, 2.21, 4.579], [13.296, 10.841, 4.488], [5.429, 0.628, 8.082], [8.613, 4.249, 3.09], [1.483, 13.89, 5.028], [10.72, 4.511, 5.969], [2.812, 3.171, 11.091], [13.091, 9.577, 12.397], [4.987, 12.281, 10.444], [11.788, 3.935, 9.374], [3.752, 1.501, 2.855], [3.155, 3.68, 7.776], [0.971, 0.701, 11.982], [13.966, 0.735, 8.004], [11.182, 4.592, 0.869], [9.125, 12.466, 3.526], [5.272, 9.31, 11.71], [5.107, 4.009, 13.856], [6.829, 6.031, 11.809], [12.156, 12.137, 1.177], [6.178, 1.597, 11.138], [5.201, 13.224, 4.92]], "Sb": [[8.809, 5.093, 0.771], [0.881, 1.811, 6.192], [6.405, 3.143, 2.921], [9.538, 9.895, 4.06], [5.958, 8.52, 7.699], [4.252, 1.239, 5.355], [9.06, 7.924, 1.663], [0.092, 6.37, 12.565], [11.278, 3.174, 13.06], [13.451, 8.307, 2.597], [2.842, 5.984, 6.908], [8.464, 7.281, 10.466], [7.784, 10.905, 9.651], [5.843, 7.631, 13.451], [8.143, 6.364, 5.24], [9.682, 12.285, 0.822], [2.265, 10.275, 3.031], [0.137, 12.407, 7.338], [10.982, 2.16, 6.821], [11.893, 5.75, 7.709], [8.16, 0.129, 4.816], [6.446, 9.731, 3.728], [4.173, 0.436, 10.231], [5.32, 12.464, 7.286], [13.002, 13.898, 12.56], [2.672, 3.745, 13.491], [9.88, 0.931, 1.308], [9.397, 3.502, 9.952], [2.147, 6.28, 2.492], [0.607, 0.175, 2.758], [10.927, 12.671, 9.106], [13.654, 9.492, 9.96], [2.804, 10.401, 8.842], [10.707, 9.095, 12.546], [4.806, 11.497, 12.779], [2.83, 7.033, 9.63], [5.957, 1.685, 13.587], [11.505, 10.269, 6.187], [4.409, 4.572, 9.739], [4.295, 13.667, 1.681], [8.342, 13.292, 11.422], [13.602, 4.668, 4.473], [0.011, 2.401, 10.513], [12.41, 12.929, 3.461]]}}, "run_times": ["melt and quench on a learned NEP in LAMMPS, and an anneal on PET-MAD-S 1.6, 6 runs (98 to 102 atoms): 1,008 to 1,159 s each on 4 vCPUs (AMD EPYC).", "r²SCAN+rVV10 relaxation in VASP, 6 runs (98 to 102 atoms): 738 to 1,848 s each on 16 vCPUs (AMD EPYC, Intel Xeon).", "r²SCAN response to a field in VASP, 4 runs (98 to 102 atoms): 886 to 2,461 s each on 16 vCPUs (AMD EPYC).", "r²SCAN+rVV10 force constants in VASP, 4 runs (98 to 102 atoms): 440 to 758 s each on 16 vCPUs (AMD EPYC, Intel Xeon).", "r²SCAN+rVV10 elastic constants in VASP, 6 runs (98 to 102 atoms): 659 to 1,171 s each on 16 vCPUs (AMD EPYC, Intel Xeon).", "HSE06 levels in VASP, 4 runs (98 to 102 atoms): 141 to 190 s each on 16 vCPUs (AMD EPYC, Intel Xeon).", "r²SCAN optical spectrum in VASP, 4 runs (98 to 102 atoms): 268 to 616 s each on 16 vCPUs (AMD EPYC, Intel Xeon)."]}